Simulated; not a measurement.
{"formula": "Bi2Mo3O12", "space_group": "P2_1/c", "property": "formation and cohesive energy", "units": {"formation energy": "eV per atom", "cohesive energy": "eV per atom"}, "notes": ["These energies are for 0 K, without zero-point motion, and without spin–orbit coupling unless their method names it.", "The starting structure is a calculated one from the Materials Project, with 68 atoms in the primitive cell.", "The ground states with a U are in PBE+U (U = 4.38 eV on Mo).", "A method without structure_from relaxed the crystal itself. Its time sums all of its runs on this crystal, with any search of magnetic orders. A method with structure_from starts from that ground state, whose runs its time leaves out, and so does one with relaxed_again_from, which then relaxes the crystal by its own method. Runs on elements and free atoms, which many crystals share, are mostly left out too. Machines differ, so like runs' times can differ severalfold. K-points are counted before symmetry."], "caution": "Some of these results are doubtful; see the notes after them.", "calculated": {"the local density approximation": [{"method": "LDA", "program": "our DFT code", "notes": ["Its PAW files were made for PBE, and in tests two programs' LDA formation energies typically differed by 0.01 eV per atom, and by 0.02 in oxides."], "values": {"formation energy": -2.057}, "vCPU_hours": 1.4, "longest_run": "Our DFT code, LDA relaxation (68 atoms, 12 k-points, 13 steps): 80 s on 16 vCPUs (Intel Xeon)"}], "GGAs": [{"method": "BLYP", "program": "our DFT code", "caution": "Some of these results are doubtful; see the notes after them.", "values": {"formation energy": -1.912}, "vCPU_hours": 1.7, "longest_run": "Our DFT code, BLYP relaxation (68 atoms, 12 k-points, 12 steps): 90 s on 16 vCPUs (Intel Xeon)"}, {"method": "PBE", "program": "VASP 6.6.1", "caution": "Some of these results are doubtful; see the notes after them.", "values": {"formation energy": -1.794}}, {"method": "PBE", "program": "our DFT code", "caution": "Some of these results are doubtful; see the notes after them.", "values": {"formation energy": -1.794}, "vCPU_hours": 1.0, "longest_run": "Our DFT code, PBE single point (68 atoms, 12 k-points, spin-polarised): 47 s on 16 vCPUs (Intel Xeon)"}, {"method": "PBEsol", "program": "our DFT code", "values": {"formation energy": -1.821}, "vCPU_hours": 1.4, "longest_run": "Our DFT code, PBEsol single point with band energies (68 atoms, 12 k-points, bands at 59 k-points): 43 s on 16 vCPUs (AMD EPYC)"}, {"method": "PBEsol", "program": "VASP 6.6.1", "values": {"formation energy": -1.825}}, {"method": "revPBE", "program": "our DFT code", "values": {"formation energy": -1.707}, "vCPU_hours": 2.8, "longest_run": "Our DFT code, revPBE relaxation (68 atoms, 8 k-points, 25 steps): 2.5 min on 16 vCPUs (AMD EPYC)", "notes_on_the_results": {"notes": ["Its relaxed structure has space group Pccn."]}}, {"method": "RPBE", "program": "our DFT code", "caution": "Some of these results are doubtful; see the notes after them.", "values": {"formation energy": -1.679}, "vCPU_hours": 1.9, "longest_run": "Our DFT code, RPBE relaxation (68 atoms, 12 k-points, 21 steps): 89 s on 16 vCPUs (AMD EPYC)"}], "GGAs with dispersion forces": [{"method": "BEEF-vdW", "program": "VASP 6.6.1", "caution": "Some of these results are doubtful; see the notes after them.", "values": {"formation energy": -1.811}}, {"method": "optB86b-vdW", "program": "VASP 6.6.1", "values": {"formation energy": -1.911}}, {"method": "optB88-vdW", "program": "VASP 6.6.1", "values": {"formation energy": -1.989}}, {"method": "PBE+D3", "program": "our DFT code", "caution": "Some of these results are doubtful; see the notes after them.", "values": {"formation energy": -1.818}, "vCPU_hours": 1.3, "longest_run": "Our DFT code, PBE+D3 single point with band energies (68 atoms, 12 k-points, bands at 60 k-points): 50 s on 16 vCPUs (AMD EPYC)"}, {"method": "rev-vdW-DF2", "program": "VASP 6.6.1", "values": {"formation energy": -1.899}}, {"method": "revPBE+D3", "program": "our DFT code", "caution": "Some of these results are doubtful; see the notes after them.", "values": {"formation energy": -1.727}, "vCPU_hours": 1.4, "longest_run": "Our DFT code, revPBE+D3 relaxation (68 atoms, 8 k-points, 11 steps): 75 s on 16 vCPUs (Intel Xeon)"}, {"method": "rVV10", "program": "VASP 6.6.1", "caution": "Some of these results are doubtful; see the notes after them.", "values": {"formation energy": -1.962}}, {"method": "vdW-DF-cx", "program": "VASP 6.6.1", "values": {"formation energy": -1.846}}, {"method": "vdW-DF2", "program": "VASP 6.6.1", "caution": "Some of these results are doubtful; see the notes after them.", "values": {"formation energy": -2.088}}, {"method": "vdW-DF3-opt2", "program": "VASP 6.6.1", "values": {"formation energy": -1.931}}], "meta-GGAs": [{"method": "LAK", "program": "VASP 6.6.1", "caution": "Some of these results are doubtful; see the notes after them.", "values": {"formation energy": -2.0}}, {"method": "MS2", "program": "VASP 6.6.1", "values": {"formation energy": -1.776}}, {"method": "revTPSS", "program": "VASP 6.6.1", "notes": ["In our tests this functional took one or more elements, which it isn't run on, to energies that seem too low by over 0.1 eV per atom. A compound could do the same."], "values": {"formation energy": -1.732}}, {"method": "r²SCAN", "program": "our DFT code", "values": {"formation energy": -1.909, "cohesive energy": 5.18}, "vCPU_hours": 1.3, "H100_GPU_hours": 0.0031, "longest_run": "Our DFT code, r²SCAN relaxation (68 atoms, 8 k-points, 7 steps): 62 s on 16 vCPUs (AMD EPYC)"}, {"method": "r²SCAN", "program": "VASP 6.6.1", "values": {"formation energy": -1.917, "cohesive energy": 5.15}}, {"method": "r²SCAN+D3", "program": "our DFT code", "caution": "Some of these results are doubtful; see the notes after them.", "values": {"formation energy": -1.92}, "vCPU_hours": 1.5, "longest_run": "Our DFT code, r²SCAN+D3 single point with band energies (68 atoms, 12 k-points, bands at 59 k-points): 65 s on 16 vCPUs (Intel Xeon)"}, {"method": "r²SCAN+D4", "program": "our DFT code", "values": {"formation energy": -1.945}, "vCPU_hours": 1.2, "longest_run": "Our DFT code, r²SCAN+D4 single point with band energies (68 atoms, 12 k-points, bands at 59 k-points): 52 s on 16 vCPUs (AMD EPYC)"}, {"method": "r²SCAN+rVV10", "program": "our DFT code", "values": {"formation energy": -1.946, "cohesive energy": 5.32}, "vCPU_hours": 1.9, "longest_run": "Our DFT code, r²SCAN+rVV10 relaxation (68 atoms, 12 k-points, 11 steps): 1.8 min on 16 vCPUs (Intel Xeon)"}, {"method": "SCAN", "program": "VASP 6.6.1", "values": {"formation energy": -1.871}}, {"method": "r²SCAN+rVV10, corrected for spin–orbit coupling", "program": "our DFT code", "structure_from": "r²SCAN+rVV10", "spin_orbit_shift_from": {"formation energy": "r²SCAN+rVV10+SOC in our DFT code"}, "values": {"formation energy": -1.884}, "vCPU_hours": 0.38, "longest_run": "Our DFT code, r²SCAN+rVV10+SOC single point with band energies (68 atoms, 8 k-points, bands at 14 k-points): 85 s on 16 vCPUs (AMD EPYC)"}, {"method": "r²SCAN, corrected for spin–orbit coupling", "program": "our DFT code", "structure_from": "r²SCAN", "spin_orbit_shift_from": {"formation energy": "r²SCAN+SOC in our DFT code"}, "values": {"formation energy": -1.848}, "vCPU_hours": 0.44, "longest_run": "Our DFT code, r²SCAN+SOC single point with band energies (68 atoms, 8 k-points, bands at 16 k-points): 99 s on 16 vCPUs (AMD EPYC)"}], "functionals with a Hubbard U": [{"method": "PBE+U", "program": "our DFT code", "is_fitted_to_such_measurements": true, "notes": ["The reference energies of O₂, F₂, Cl₂ and each metal with a U, and most values of U, were fitted to measured formation enthalpies, which may have included this crystal's."], "values": {"formation energy": -1.863}, "vCPU_hours": 1.8, "longest_run": "Our DFT code, PBE+U single point (68 atoms, 40 k-points): 72 s on 16 vCPUs (Intel Xeon)"}], "hybrid functionals": [{"method": "B3LYP", "program": "our DFT code", "values": {"formation energy": -1.883}, "vCPU_hours": 3.6, "H100_GPU_hours": 0.0031, "longest_run": "Our DFT code, B3LYP relaxation (68 atoms, 6 k-points, 9 steps): 2.5 min on 32 vCPUs (AMD EPYC)"}, {"method": "HSE06", "program": "our DFT code", "values": {"formation energy": -1.719}, "vCPU_hours": 3.6, "H100_GPU_hours": 0.0042, "longest_run": "Our DFT code, HSE06 relaxation (68 atoms, 6 k-points, 9 steps): 2.0 min on 32 vCPUs (AMD EPYC)"}, {"method": "HSE06", "program": "VASP 6.6.1", "values": {"formation energy": -1.725}}, {"method": "HSE06+D3", "program": "our DFT code", "caution": "Some of these results are doubtful; see the notes after them.", "values": {"formation energy": -1.695}, "vCPU_hours": 4.2, "longest_run": "Our DFT code, HSE06+D3 relaxation (68 atoms, 6 k-points, 9 steps): 2.1 min on 32 vCPUs (AMD EPYC)"}, {"method": "HSEsol", "program": "our DFT code", "values": {"formation energy": -1.765}, "vCPU_hours": 21, "H100_GPU_hours": 0.0031, "longest_run": "Our DFT code, HSEsol relaxation (68 atoms, 6 k-points, 9 steps): 30 min on 32 vCPUs (Intel Xeon)"}, {"method": "PBE0", "program": "our DFT code", "values": {"formation energy": -1.732}, "vCPU_hours": 4.3, "H100_GPU_hours": 0.0031, "longest_run": "Our DFT code, PBE0 relaxation (68 atoms, 6 k-points, 9 steps): 4.4 min on 32 vCPUs (Intel Xeon)"}, {"method": "r²SCAN0", "program": "our DFT code", "values": {"formation energy": -1.813}, "vCPU_hours": 5.0, "H100_GPU_hours": 0.0031, "longest_run": "Our DFT code, r²SCAN0 relaxation (68 atoms, 6 k-points, 10 steps): 4.0 min on 32 vCPUs (AMD EPYC)"}, {"method": "r²SCANh", "program": "our DFT code", "values": {"formation energy": -1.869}, "vCPU_hours": 3.4, "H100_GPU_hours": 0.0031, "longest_run": "Our DFT code, r²SCANh relaxation (68 atoms, 6 k-points, 7 steps): 2.6 min on 32 vCPUs (AMD EPYC)"}, {"method": "HSE06, corrected for spin–orbit coupling", "program": "our DFT code", "structure_from": "HSE06", "spin_orbit_shift_from": {"formation energy": "r²SCAN+SOC in our DFT code"}, "values": {"formation energy": -1.66}, "vCPU_hours": 3.2, "longest_run": "Our DFT code, HSE06+SOC single point with band energies (68 atoms, 4 k-points, bands at 3 k-points): 11 min on 16 vCPUs (AMD EPYC)"}]}, "without_a_value": [{"methods": ["AM05 in VASP"], "why": "It ran, and gave no value of this that we count. Its report says: Elemental O couldn't be calculated in AM05, so there is no formation energy."}, {"methods": ["r²SCAN in ABINIT"], "why": "It gave no result. Our own script stopped ABINIT's run of band energies, because its log had been silent for 30 minutes. But ABINIT logs only the first k-point of such a run, so it was probably still working. That is listed as an error, though the stop was ours."}, {"methods": ["r²SCAN-L in VASP"], "why": "Our set-up doesn't run it."}, {"methods": ["OFR2 in VASP"], "why": "Our set-up doesn't run it."}], "notes_on_the_results": {"notes_on_several_methods": [{"methods": ["BLYP", "PBE", "RPBE", "BEEF-vdW", "PBE+D3", "revPBE+D3", "rVV10", "vdW-DF2", "LAK"], "note": "Its relaxation moved far from the starting structure, so its bonding may differ from the real crystal's."}, {"methods": ["PBE+D3", "revPBE+D3", "r²SCAN+D3", "HSE06+D3"], "note": "D3's coefficients change steeply with this crystal's size, which may have given it a false cell, energy, modulus or magnetic order."}]}}